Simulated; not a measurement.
{"formula": "MgPd3Au3", "space_group": "P6_3/m", "property": "orbital make-up of the electronic states", "method": {"name": "r²SCAN, with Löwdin's projections of the states", "program": "our DFT code", "known_error": "In our tests on 61 crystals, our DFT code and VASP agreed within 0.05 eV on a centre and 1 point on a share nine times in ten, but another choice of orbitals often changes a share by 10 to 60% of itself, and typically moves a centre by 0.1 eV, or by 0.3 for an early metal's d and 0.7 for a metal's p."}, "notes": ["Our DFT code projects the states on free atoms' orbitals, made orthogonal by Löwdin's method, and our own script averages over energy, so counts and shares are approximate.", "A shell's centre is the mean energy of the middle 80% of its filled states, over all its element's atoms, and its marks are the means around their 10% and 90% points. Its count includes its share of the bonds, so a formally empty shell has one too.", "Energies are from the Fermi level, and states are counted down to −12 eV. A shell may have gaps between its marks, so its centre is a mean and needn't be a level. Weight in a distant band can pull a mark far out, and the centre too.", "Densities of states are of both spins, and are converged to about 5%, except beside narrow peaks and in dips. Those at the Fermi level are averaged over about 0.1 eV, so beside a steep edge they take in its tail.", "These states are calculated without spin–orbit coupling, which would split Au 5d."], "caution": "Some of these results are doubtful; see the notes after them.", "values": {"filled_shells": {"Pd 4d": {"electrons_per_atom": 9.5, "centre_eV": -2.41, "lower_mark_eV": -4.7, "upper_mark_eV": -0.9}, "Au 5d": {"electrons_per_atom": 9.8, "centre_eV": -4.36, "lower_mark_eV": -6.1, "upper_mark_eV": -1.9}}, "states_at_the_fermi_level_per_eV_per_atom": 0.31, "mean_states_per_eV_per_atom_in_ranges_from_the_fermi_level": {"−1.5 to 0 eV": 1.04, "−0.3 to 0 eV": 0.2, "0 to 0.3 eV": 0.35, "0 to 1.5 eV": 0.31}, "shares_at_the_fermi_level_percent": {"Pd 4d": 38, "Au 5d": 12, "the rest": 50}, "states_at_the_fermi_level_per_eV_per_atom_of_its_element": {"Pd 4d": 0.28, "Au 5d": 0.088}}, "structure": {"cell": {"a": 7.472, "c": 4.71}, "sites": [["Mg", "2c", "1/3", "2/3", 0.25], ["Pd", "6h", 0.4732, 0.0931, 0.25], ["Au", "6h", 0.0473, 0.8009, 0.25]], "relaxed_in": "r²SCAN", "starting_structure": "a calculated one from the Alexandria database"}, "ground_state": {"method": "r²SCAN", "program": "our DFT code", "energy_above_hull_meV_per_atom": 41, "magnetic_order": "none"}, "notes_on_the_results": {"notes": ["Within 1.5 eV of the Fermi level the density of states, per eV and atom and averaged over about 0.1 eV, is highest (1.89) at −0.80 eV. Within 1.5 eV of the Fermi level it is lowest (0.18) at −0.20 eV.", "The rest of the states lies in shells that aren't named, such as most elements' outer s, or in no orbital, as between the atoms. At the Fermi level it is so large that the named shells are a poor description. Most metals' empty p shells aren't projected on, so their neighbours' counts and shares take in part of that weight."]}, "run_times": {"this_property": ["Our DFT code, r²SCAN single point with density of states (14 atoms, 288 k-points, 1,400-point k-mesh for the density of states): 31 s on 16 vCPUs (AMD EPYC)."]}}